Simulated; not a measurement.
{"formula": "Ag2MgFeF7", "space_group": "Imma", "property": "electric field gradients and quadrupole couplings", "method": {"name": "r²SCAN+U (U = 2.5 eV on Fe)", "program": "dft", "known_error": "In our tests on 74 crystals, none a known magnet or with a U, 83 quadrupole couplings lay typically 10% from the measured ones, but small ones can be far off, and in four salts with nearly degenerate d orbitals Fe's Mössbauer splittings were mostly 1.6 to 3 times too large."}, "notes": ["The gradients are for atoms at rest. Vzz is the tensor's principal value of largest size. A coupling is the size of eQVzz/h, for the isotope's tabulated quadrupole moment Q (Stone, IAEA, INDC(NDS)-0833, 2021). A site's number counts its element's sites in the structure's order.", "The gradients are those of the magnetic state, whose order, uneven filling of the orbitals or slight distortion can give a site a gradient or an asymmetry that the structure's symmetry forbids. Where it makes a site's atoms differ, the largest is given. An NQR line leaves out the hyperfine field of that order, which would split it.", "The remaining notes are on the crystal's structure and ground state.", "In our tests on five chlorides and bromides, the gap in r²SCAN with a U was up to 1.5 eV too narrow. We have tested no fluoride, whose gap may be several eV too narrow.", "r²SCAN+U can choose the wrong magnetic order, or give one to a crystal that really has none."], "caution": "Some of these results are doubtful; see the notes after them.", "structure": {"cell": {"a": 7.309, "b": 10.3, "c": 7.69}, "sites": [["Ag", "4a", 0, 0, 0], ["Ag", "4c", 0.25, 0.25, 0.25], ["Mg", "4d", 0.25, 0.25, 0.75], ["Fe", "4b", 0, 0, 0.5], ["F", "4e", 0, 0.25, 0.8387], ["F", "8h", 0, 0.0943, 0.2784], ["F", "16j", 0.1928, 0.1155, 0.5734]], "relaxed_in": "r²SCAN+U (U = 2.5 eV on Fe)", "starting_structure": "a guess, made by putting other elements into another crystal's structure, and relaxing or resizing it with learned potentials"}, "values": {"sites": {"Ag1": {"Vzz_1e21_V_per_m2": -4.01, "asymmetry": 0.88}, "Ag2": {"Vzz_1e21_V_per_m2": 7.16, "asymmetry": 0.27}, "Mg": {"Vzz_1e21_V_per_m2": -1.06, "asymmetry": 0.15, "Vzz_axis": "towards a neighbouring F", "isotope": "25Mg", "quadrupole_coupling_size_MHz": 5.12, "highest_NQR_line_MHz": 1.53}, "Fe": {"Vzz_1e21_V_per_m2": 2.2, "asymmetry": 0.37}, "F1": {"Vzz_1e21_V_per_m2": 2.69, "asymmetry": 0.17}, "F2": {"Vzz_1e21_V_per_m2": 5.24, "asymmetry": 0.15}, "F3": {"Vzz_1e21_V_per_m2": 6.13, "asymmetry": 0.35}}}, "ground_state": {"method": "r²SCAN+U", "program": "dft", "energy_above_hull_meV_per_atom": 2, "magnetic_order": "antiferromagnetic"}, "notes_on_the_results": {"notes": ["Among the atoms of Mg, Vzz lies along 2 different directions.", "Where the asymmetry is near 1, Vzz's sign and axis say little."]}, "run_times": {"this_property": ["r²SCAN+U single point with electric field gradients (22 atoms, 5×5×5 k-mesh, spin-polarised): 29 s on 16 vCPUs (AMD EPYC)."]}}